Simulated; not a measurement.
{"material": "amorphous In₄₇Sn₃₁Si₂₂ oxide", "nominal_atomic_percent": {"In": 17.0, "O": 63.83, "Si": 7.96, "Sn": 11.21}, "how_its_cells_were_made": "The learned potential PET-MAD-S 1.6 cooled 6 melts of about 100 atoms (starting temperature 3500 to 4400 K) at 76 to 97 K/ps, with its pressure corrected to DFT's, to 45% of their starting temperature, and then to 300 K in a few ps. VASP, in r²SCAN+rVV10 without spin, then relaxed each glass's atoms and volume at 0 K. Springs kept the hot anions from pairing. So fast a quench leaves more disorder than a real glass has, and the composition may really crystallise or unmix.", "cell": "Number 1 of 6. One cell's values scatter about the glass's.", "atoms_in_the_cell": {"In": 16, "O": 62, "Si": 8, "Sn": 11}, "structure": {"method": "A learned potential's quench, last relaxed in r²SCAN+rVV10 by our DFT code.", "cubic_cell_side_angstrom": 10.94, "positions_angstrom": {"In": [[2.87, 7.17, 9.82], [4.11, 8.5, 3.16], [5.7, 3.11, 5.85], [8.66, 0.82, 5.52], [8.57, 8.69, 9.63], [1.63, 3.38, 9.76], [1.04, 7.9, 1.88], [3.32, 5.02, 6.87], [4.15, 1.81, 0.54], [6.72, 9.59, 4.19], [1.22, 0.81, 2.25], [0.63, 6.05, 5.07], [6.22, 6.11, 0.48], [10.26, 0.45, 10.37], [7.75, 5.49, 8.32], [7.24, 2.81, 10.63]], "O": [[6.48, 7.05, 8.03], [6.33, 3.63, 3.83], [4.05, 10.71, 10.8], [4.62, 10.5, 4.28], [4.1, 5.93, 10.87], [9.59, 4.2, 8.72], [5.5, 4.22, 1.4], [0.12, 2.05, 9.22], [4.58, 0.67, 7.75], [9.51, 2.16, 6.96], [4.9, 5.07, 5.51], [9.26, 6.92, 8.68], [3.35, 1.06, 2.37], [7.2, 6.08, 2.35], [0.87, 9.97, 6.37], [0.23, 9.72, 2.34], [6.06, 1.81, 1.48], [0.65, 5.25, 10.3], [1.59, 5.85, 1.71], [8.34, 8.63, 3.04], [1.72, 4.69, 8.13], [1.4, 0.23, 0.2], [10.13, 1.27, 1.77], [2.72, 3.36, 0.61], [7.65, 0.33, 3.43], [3.33, 2.04, 4.85], [7.87, 6.03, 4.82], [1.95, 4.42, 5.27], [2.14, 8.15, 3.71], [3.75, 6.8, 7.85], [10.25, 5.22, 6.44], [5.49, 9.27, 1.82], [3.41, 3.89, 3.2], [2.28, 9.75, 9.02], [8.63, 1.79, 9.53], [4.39, 3.31, 7.53], [5.64, 7.87, 4.46], [7.12, 4.79, 10.13], [5.04, 9.02, 7.0], [4.42, 6.41, 2.65], [2.99, 1.91, 9.37], [6.67, 1.34, 6.18], [0.89, 7.49, 9.38], [6.87, 10.12, 9.24], [7.1, 7.92, 10.88], [8.96, 2.65, 4.42], [1.99, 10.9, 4.06], [8.02, 3.33, 1.74], [4.67, 8.3, 9.55], [10.15, 9.84, 8.89], [10.68, 3.87, 1.15], [10.0, 4.96, 3.68], [0.92, 7.16, 6.85], [8.98, 10.1, 0.44], [0.99, 2.65, 3.47], [7.67, 9.91, 6.14], [5.46, 2.22, 9.76], [7.36, 4.12, 6.79], [10.07, 10.75, 4.33], [10.18, 6.64, 1.34], [10.64, 7.58, 4.04], [2.47, 8.69, 0.52]], "Si": [[0.21, 5.37, 0.9], [9.67, 2.59, 8.49], [6.46, 3.19, 2.27], [2.35, 3.25, 4.18], [3.48, 0.63, 3.96], [4.36, 2.03, 8.55], [5.08, 7.78, 8.0], [2.53, 10.11, 10.56]], "Sn": [[3.5, 4.95, 1.58], [6.19, 10.6, 7.32], [0.03, 5.85, 8.33], [9.86, 3.07, 2.72], [8.82, 4.31, 5.48], [9.16, 10.4, 2.45], [0.78, 8.94, 7.98], [5.93, 5.93, 4.02], [5.73, 9.44, 10.82], [0.65, 9.45, 4.51], [8.93, 6.74, 3.13]]}}, "density": {"method": "The volume that VASP's r²SCAN+rVV10 gave after the learned potential's quench.", "known_error": "It was 4% from the measured density (root mean square) in 45 oxide glasses and dense films.", "g_per_cm3": 5.53}, "thermal_conductivity": {"method": "Calculated by the harmonic theory of Allen and Feldman, in r²SCAN+rVV10 without spin, by our plane-wave PAW DFT code. That relaxed the cell's atoms again at its volume, to 0.003 eV/Å, and found its force constants by perturbation theory, at 500 eV and Γ. They were interpolated to 4×4×4 wavevectors, with the long-ranged forces of the Born charges. A mode's diffusivity sums its couplings to the others by the heat flux, and we gave that sum's delta function a Gaussian's standard deviation of 1.2 meV, which is four spacings of the lower half of the modes. The modes have Bose–Einstein statistics, and the structure is frozen at every temperature. Anharmonicity, the long free paths of sound waves, any electrons' heat and a film's interfaces are left out.", "known_error": "It usually reads low, and it failed its check on films. For about 55 bulk oxide glasses at room temperature, it gave a median 0.8 of the measured value, and 0.65 to 1.1 for eight in ten. About a quarter of those were measured as diffusivities, which we multiplied by our own heat capacities. For 19 oxide and nitride films the median was 0.8 too, but that range was 0.5 to 1.6, and it predicted the changes between one laboratory's films no better than assuming none. In–Zn and In–Ga–Zn oxides read 0.45 to 0.75, and no oxide of Hf or Zr could be checked. Other temperatures are nearly unchecked, and the cold values can be much lower still, as Si₃N₄'s was at 100 K.", "at_300_k_w_per_m_k": 0.607, "along_x_y_and_z_at_300_k_w_per_m_k": [0.641, 0.602, 0.577], "by_temperature_w_per_m_k": {"100 K": 0.36, "150 K": 0.461, "200 K": 0.528, "250 K": 0.574, "300 K": 0.607, "400 K": 0.648, "500 K": 0.671, "600 K": 0.686}}, "dielectric_response": {"method": "Perturbation theory in r²SCAN+rVV10 by our DFT code, on a shifted 2×2×2 mesh, with the ions' part from the harmonic modes at Γ. One soft mode can dominate that part in a cell.", "known_error": "These weren't themselves checked against measurements. In 356 oxide cells both constants were a median 2% above those of a method in VASP, whose static constant erred by about 25% against measured oxides. That one was 1.6 to 1.8 times too high for five of nine films with much La or Zr, and only 0.4 to 0.6 of the four highest measured constants, those of Nb₂O₅, SrTa₂O₆, LaLuO₃ and a bismuth borate.", "electronic_dielectric_constant": 3.62, "static_dielectric_constant": 13.5, "mean_born_charges_e": {"In": 3.23, "O": -1.96, "Si": 3.27, "Sn": 3.94}}, "run_times": ["r²SCAN+rVV10 relaxation, perturbation theory with a field and Allen–Feldman sums in our DFT code (97 atoms): 624 s on 16 vCPUs (AMD EPYC)."]}